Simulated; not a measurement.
{"formula": "MgTiPtZn", "space_group": "F-43m", "property": "optical response and colour of a metal", "method": {"name": "r²SCAN", "program": "dft", "known_error": "In our tests on 21 metals, its reflectance near 633 nm missed the measured one by 4 percentage points in the median, but by 19 to 28 in copper, TiN and AuAl₂, and in an earlier test by 38 in VN."}, "notes": ["The spectrum is that of independent particles, without local fields or spin–orbit coupling. The free electrons' damping isn't calculated, but taken as 0.1 eV. The transitions between bands are smeared by 0.1 eV, and their lifetimes, which would smooth peaks and dips, are left out.", "A reflectance is a flat surface's at normal incidence, and the colour is that of its mirror reflection in daylight. They and ε are means over polarisations. The film is free-standing and has that mean ε, and the sunlight is AM1.5G. The sphere is far smaller than the wavelength, and a value for a range is a mean over photon energy. The dip is the lowest clear local minimum from 390 to 750 nm, and its place is only rough.", "The lowest plasmon is taken as the first energy at which ε₁ rises through zero with an ε₂ under 2, or under 5 if that zero is sharp. The strongest peak of energy loss can lie far higher. Over 8 eV ε₁ often grazes zero, so the plasmon can be many eV wide, and another zero could have counted. Its energy hasn't been tested against measurement."], "structure": {"cell": {"a": 6.284}, "sites": [["Mg", "4a", 0, 0, 0], ["Ti", "4b", 0.5, 0.5, 0.5], ["Pt", "4c", 0.25, 0.25, 0.25], ["Zn", "4d", 0.75, 0.75, 0.75]], "relaxed_in": "r²SCAN", "starting_structure": "a calculated one from the Open Quantum Materials Database"}, "values": {"unscreened_plasma_energy_of_free_electrons_eV": 2.66, "lowest_plasmon_eV": 13.54, "interband_onset_eV": null, "reflectance_percent": {"450 nm": 53, "550 nm": 48, "633 nm": 56, "650 nm": 58}, "permittivity_at_633_nm": {"ε1": -3.9, "ε2": 17}, "dip_in_reflectance": {"wavelength_nm": 400, "reflectance_percent": 35}, "interband_ε2": {"0.5 eV": 4.2, "0.75 eV": 31, "1 eV": 34, "1.25 eV": 57, "1.5 eV": 36, "2 eV": 16, "3 eV": 8.4, "5 eV": 19}, "plasmonic_quality_−ε1/ε2_at_633_nm": 0.23, "colour_CIELAB": {"L*": 76, "a*": 4, "b*": -1, "C*": 5}, "sunlight_absorbed_by_an_opaque_piece_percent": 43, "daylight_through_a_10_nm_film_percent": 28, "absorption_of_a_small_sphere_in_water_um2_per_um3": {"400 to 700 nm": 18, "700 to 1350 nm": 3.5}, "mean_interband_ε2_from_800_to_2500_nm": 37}, "ground_state": {"method": "r²SCAN", "program": "dft", "energy_above_hull_meV_per_atom": 27, "magnetic_order": "none"}, "notes_on_the_results": {"notes": ["The mean ε₁ first rises through zero at 0.39 eV, but with an ε₂ of 13 that is too damped to count as a plasmon. The lowest zero that is sharp, or has little loss, is the plasmon at 13.54 eV.", "Up to 8 eV, the mean ε₂ of the transitions between bands has local peaks of 65 at 1.2 eV, 20 at 5.1 eV and 5.7 at 7.4 eV. It is already over 1 at 0.3 eV, the lowest energy that is looked at, so no onset is given. A clear window, in which it stays under 1 just above the plasmon, is looked for only where the plasmon lies under 5 eV.", "Between 0.5 and 5 eV, a small sphere of it in water absorbs with its most prominent peak at 3.80 eV, where its cross-section for each volume is 37 μm² per μm³ and ε is 1.4 + 8.1i. The sphere's plasmon needs ε₁ near −3.5 and a small ε₂."]}, "run_times": {"this_property": ["r²SCAN single point with independent-particle optics (4 atoms, 1,024 k-points, 57 bands, k·p interpolation between the k-points): 26 s on 4 vCPUs (AMD EPYC)."]}}